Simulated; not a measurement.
{"formula": "Ag7PS6", "space_group": "P2_13", "property": "self-trapping of a carrier as a small polaron", "of": {"carrier": "hole"}, "method": {"name": "r²SCAN supercell at one k-point, searched from several distortions in PBEsol, with the carrier's self-interaction avoided by taking its energy from an orbital of the distorted, neutral cell and its forces from a run with a twentieth of it", "program": "VASP 6.6.1, with our DFT code for the permittivities", "known_error": "In 34 cases in oxides and halides, of which only three were free holes, it agreed with measurement on whether a carrier traps itself."}, "notes": ["Only a few of the crystal's bonds and sites were distorted, so a trap elsewhere isn't ruled out.", "The remaining notes are on the crystal's structure and ground state.", "r²SCAN puts Cu's and Ag's filled d levels too high, so such a compound's gap is typically 0.6 to 1.1 eV too narrow, and can close."], "values": {"trapping_energy_eV": 0.0}, "structure": {"cell": {"a": 10.433}, "sites": [["Ag", "4a", 0.0983, 0.0983, 0.0983], ["Ag", "12b", 0.016, 0.3499, 0.3226], ["Ag", "12b", 0.0265, 0.762, 0.7608], ["P", "4a", 0.4982, 0.4982, 0.4982], ["S", "4a", 0.2317, 0.2317, 0.2317], ["S", "4a", 0.6132, 0.6132, 0.6132], ["S", "4a", 0.9655, 0.9655, 0.9655], ["S", "12b", 0.1065, 0.6219, 0.1153]], "relaxed_in": "r²SCAN", "starting_structure": "a calculated one from the Materials Project"}, "ground_state": {"method": "r²SCAN", "program": "our DFT code", "energy_above_hull_meV_per_atom": 0, "magnetic_order": "none"}, "notes_on_the_results": {"notes": ["The supercell has 56 atoms, and its images lie 10.4 Å apart. In that cell, at one mean-value k-point, away from Γ, VASP relaxed seven starting distortions with PBEsol, in which none bound the hole, and then the likeliest of them with r²SCAN. In r²SCAN, at that k-point, the undistorted cell's highest filled orbital is 57% on Ag and 43% on S, counting only what lies within spheres about the atoms.", "No self-trapped hole was found. From the likeliest starting structure it spread too far to count as localised in both functionals, even when the forces that it exerts on the atoms were artificially increased. So the trapping energy is given as 0. A large polaron, wider than the cell, isn't ruled out.", "A starting distortion around a single atom was calculated for Ag and S, and for no other element. A lower state may have been missed, since the starting structures covered two of the three sites of Ag and two of the four sites of S."]}, "run_times": {"this_property": ["Our DFT code, r²SCAN single point (56 atoms, 3×3×3 k-mesh): 22 s on 16 vCPUs (AMD EPYC).", "Our DFT code, r²SCAN DFPT Γ-point phonons, permittivity and Born charges with their ground state (56 atoms, 3×3×3 k-mesh, further k-points of its own for the field's response): 13 min on 16 vCPUs (AMD EPYC).", "Our DFT code, r²SCAN DFPT Γ-point phonons with their ground state (56 atoms, 5×5×5 k-mesh): 32 min on 16 vCPUs (AMD EPYC)."]}}